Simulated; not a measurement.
{"formula": "Sb2Te3", "space_group": "R-3m", "property": "the gap in a hybrid that is tuned to an exact condition in this crystal", "method": {"name": "an optimally tuned hybrid, starting from the crystal as relaxed in r²SCAN+rVV10", "program": "Our DFT code; Quantum ESPRESSO 7.5 and the patched development version 8.0dev_s227 for the tuning; Wannier90 4.0.3", "run_in": "an optimally tuned hybrid", "in_general": "It is a PBE-based variant of Wing et al.'s hybrid (arXiv:2012.03278). Exact exchange has a share 1/ε∞ at long range. At short range it is tuned until removing an electron from a valence Wannier function costs its level's depth. Elements beyond Ni bring spin–orbit coupling. On 16 simple solids' measured cells, ours missed measured gaps by 0.13 eV on average, 0.4 at worst, allowing for omitted zero-point motion. Quantum ESPRESSO gives the energies, Wannier90 the function, pydefect the images' term and our DFT code the bands. Our own scripts find the share and the function's level and spread, and take spin–orbit coupling and off-mesh edges from a simpler hybrid."}, "notes": ["The crystal as relaxed in r²SCAN+rVV10 was calculated, with no atom moved, in a hybrid based on PBE whose share of exact exchange changes smoothly with the distance between electrons, from one value to another, and is half-way at 1.3 Å. That distance, set by a range parameter of 0.2 per bohr, is held fixed. Quantum ESPRESSO and Wannier90 tuned the share, and our DFT code gave the bands.", "The share at short range was tuned on a Wannier function of the topmost isolated valence bands (9 per formula unit), the one whose mean level was highest in a first trial. Its centre is at Te, and its spread is 6.75 Å²."], "caution": "Some of these results are doubtful; see the notes after them.", "structure": {"cell": {"a": 4.284, "c": 31}, "sites": [["Sb", "6c", 0, 0, 0.3971], ["Te", "3a", 0, 0, 0], ["Te", "6c", 0, 0, 0.2148]], "relaxed_in": "r²SCAN+rVV10", "starting_structure": "a measured one from the Crystallography Open Database"}, "values": {"band_gap_by_the_optimally_tuned_hybrid_in_eV": null, "excess_of_the_least_direct_gap_over_the_band_gap_by_the_optimally_tuned_hybrid_in_eV": null, "tuned_share_of_exact_exchange_at_short_range_in_%": 17.5, "spread_of_the_Wannier_function_that_it's_tuned_on_in_Å²": 6.75}, "notes_on_the_results": {"notes": ["At long range the share is 2.6%, the inverse of the electronic permittivity, which by perturbation theory in r²SCAN is 38.4, the mean of the principal values 25.6, 44.8 and 44.8. One share is a rough description of screening that differs so much by direction.", "In exact theory, taking an electron out of the highest filled level costs just that level's depth. A solid's bands are too spread out to show whether a hybrid obeys this, so it is asked of the function. In a cell of 35 atoms, with 0.05 eV added for the hole's periodic images, taking the electron out cost 0.01 eV more than the depth at a share of 17%, and 0.04 eV less than the depth at a share of 21%. A straight line through those gives the tuned share, 17.5%. An error of a tenth in the images' term would move that by 0.5 points.", "Band gap in the tuned hybrid, without spin–orbit coupling: 0.32 eV, direct, at Γ.", "The gap with the coupling isn't given. The coupling leaves r²SCAN with a gap of only 0.09 eV, so this calculation can't rule out that it inverts the bands, which this hybrid would misjudge."]}, "run_times": {"this_calculation": ["Our DFT code, r²SCAN DFPT permittivity and Born charges with their ground state (5 atoms, 338 k-points, 12,544-point non-uniform k-mesh for the field's response in a reduced basis): 59 min on 32 vCPUs (AMD EPYC).", "pydefect, image-charge correction: 2 s on 4 vCPUs (Intel Xeon).", "Our DFT code, PBE-based global hybrid single point (5 atoms, 100 k-points): 32 s on 16 vCPUs (AMD EPYC).", "Our DFT code, PBE-based global hybrid single point with band energies, 2 runs (5 atoms, 100 k-points): 81 s (bands at 8 k-points) and 2.1 min (bands at 3 k-points) on 16 vCPUs.", "Our DFT code, range-separated hybrid single point (5 atoms, 100 k-points): 35 s on 16 vCPUs (AMD EPYC).", "Our DFT code, r²SCAN+SOC single point with band energies (5 atoms, 100 k-points, with a search for the band edges over many further k-points): 50 s on 16 vCPUs (Intel Xeon)."]}}